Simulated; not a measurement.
{"fragment": "SiH3Cl", "formula": "SiH3Cl", "covered_by": "F*, 12 in the cell, or 12.3 a nm²", "face": "CsCl-type RuSi(110)", "about": "Part of a network of reactions for the thermal atomic layer deposition of RuSi on itself. The slab was cut from the crystal at rev-vdW-DF2's lattice (a = 2.931 Å), and is 6.3 Å thick, with its lowest 50% of atoms held and Ru and Si outermost. In rev-vdW-DF2 it had the lowest surface energy of 8 endings of 5 low-index faces that aren't polar, each in its smallest cell, at chemical potentials midway between those of the film's equilibria with its two neighbouring solids. In rev-vdW-DF2's tests of this slab with Cl, CO and an adatom, a finer k-mesh than the energies' moved an energy of adsorption by up to 0.03 eV (1.5%), a wider cell (where the site was the same) by 0.02 eV (1.1%), and more held layers by 0.04 eV (2.2%), where the percentages are of those energies' mean size. The film is taken to be this form of the crystal, though it may grow in another, or be amorphous.", "method": "Plane-wave PAW DFT in our DFT code. rev-vdW-DF2 made the structures and vibrations, from starts that learned potentials proposed, and r²SCAN+rVV10, optB88-vdW and RPBE are single points on those structures. optB88-vdW is close kin to rev-vdW-DF2, so their agreement shows little. RPBE has no dispersion, so it binds large fragments too weakly, to the slab and to each other. A star marks what is adsorbed. Energies are electronic, with no zero-point energy unless they say so. PET-MAD ran with D3 dispersion. The slab is Ru32Si32, with its lowest 32 atoms held, in a cell of 0.97 nm² by 25 Å, with a dipole correction. Its k-mesh is 2×2 shifted for structures and 3×3 for energies, which are extrapolated from a Gaussian smearing of 0.2 eV. Each energy had a search for lower electronic states. rev-vdW-DF2's also tested for a magnet, and the other methods have spin only where it found one. In a bond or a structure the slab's atoms are marked (s) and the layer's (l), and z is from the slab's highest atom under the layer alone. Atoms count as bonded within 1.22 times the sum of their covalent radii plus 0.1 Å, and hollows of different stacking aren't told apart. Wavenumbers are with the slab held still, so by the reduced mass the stretch of a bond to one of its atoms is too low, by up to about half where that atom is much the lighter. The layer is held still too, so the stretch of a heavy atom's bond to one of its light atoms can be several times too low. The layer's copies are spectators, and whatever the equation names is added to them. Every structure has that same count, which stay whole on the slab but are arranged anew, and its energy is taken against the layer alone, as its own search arranged it, which needn't be the lowest way. What is added can squeeze the spectators into the rest of a small cell, which can cost more than on a wide face at this coverage. Only a metal atom that is added, bare or in a complex, may bond to spectators, and not if one of its ligands is their like. Any other bond to one counts as another species, and so as another step. Whether such a layer would form, or last at a process's temperature, isn't tested here.", "the_layer_alone_in_rev-vdW-DF2": {"copies_by_their_bonds": {"F to 1 Si": 10, "F to 1 Ru and 1 Si": 2}, "it_rebuilds_the_face": "It moves atoms of the slab by up to about 1.7 Å."}, "known_errors": ["Against 9 binding energies of H, O and small molecules on Ru, Rh and Ir, derived from measurements, the mean absolute error was 0.33 eV (29% of the mean size) in rev-vdW-DF2, 0.49 (43%) in r²SCAN+rVV10, 0.33 (29%) in optB88-vdW and 0.29 (25%) in RPBE. In rev-vdW-DF2, all of them were too strong. RPBE's error is mostly that of NH₃ and two alkanes, which it binds too weakly or not at all. In rev-vdW-DF2, 7 differences between them of over 0.2 eV (0.61 on average) were 25% off, and 100% had the right sign. So rev-vdW-DF2 missed our pass mark (0.2 eV and 25%, with differences under 50% off and 85% right in sign). Trends between faces are barely tested. No measured case had a halogen, a precursor or a large ligand, or was on Mo or a compound.", "That check is of clean faces. Among spectators only two values were checked, water's binding among O on Ru and CO's barrier to burning among O on Rh (with 0.44 of a layer, against the measured 0.5), and the mean absolute error was 0.18 eV (20% of the mean size) in rev-vdW-DF2, 0.33 (37%) in r²SCAN+rVV10, 0.18 (21%) in optB88-vdW and 0.27 (30%) in RPBE. These are too few for a pass.", "A lower arrangement may exist. A fragment that is no step's reactant has seldom had such a start.", "Of 161 random states and tops on covered faces, a search twice as long from another seed found one lower by over 0.1 eV for 29 (18%), by 1.12 eV at most, and only a higher one for 25. It found one for 1 of the 2 that had none.", "In 14 random cases with no spin in the narrower cells, VASP's r²SCAN+rVV10 gave the saddles' heights over their two ends within 0.008 eV of this program's on average (1.0% of their mean size), and 0.04 eV at worst."], "search": "The learned potential PET-MAD relaxed 112 starts, and then 64 changes to the lowest. The starts brought the free molecule down onto the layer or into a hole in it, or took its poses from the clean face, so a lower form may lie behind a barrier. Some were set aside, as it broke up (19 starts); one of the slab's atoms left its site (12 starts); it bonded to a spectator (5 starts); a spectator rose out of contact with the slab (1 start). Another learned potential relaxed the lowest again. DFT relaxed 5 of the proposed structures.", "reaction": "SiH3Cl(g) → SiH3Cl*", "its_energy_eV": {"covered": {"rev-vdW-DF2": -0.61, "r²SCAN+rVV10": -0.66, "optB88-vdW": -0.69, "RPBE": 0.23, "range": "0.92 eV, 168% of their mean size (0.08 eV without RPBE)", "signs": "differ, but only by RPBE's"}, "clean": {"rev-vdW-DF2": -1.68, "r²SCAN+rVV10": -1.9, "optB88-vdW": -1.5, "RPBE": -0.93}}, "rise_from_the_clean_face_eV": {"rev-vdW-DF2": 1.07, "r²SCAN+rVV10": 1.24, "optB88-vdW": 0.81, "RPBE": 1.16, "range": "0.43 eV, 40% of their mean size (0.43 eV without RPBE)", "signs": "agree"}, "in_rev-vdW-DF2": {"bonded": "Si to 1 Ru; H to 1 Ru", "bonded_on_the_clean_face": "Si to 2 Ru; H to 1 Ru (×2)", "bonds_to_the_slab_Å": {"Si1–Ru(s)": [2.98], "H4–Ru(s)": [1.79]}, "own_bonds_Å": {"Si1–H2": 1.48, "Si1–H3": 1.48, "Si1–H4": 1.57, "Si1–Cl5": 2.04}, "bader_charge_e": 0.16, "bader_charges_e": {"Si1": 2.66, "H2": -0.63, "H3": -0.62, "H4": -0.55, "Cl5": -0.7}, "work_function_eV": {"the_layer_alone": 6.6, "with_it": 6.37}, "wavenumbers_cm-1": "36 52 64 76 169 350 540 650 745 801 892 1215 1764 2204 2227", "to_the_nearest_spectators_Å": ["H4–F(l) 2.18", "H2–F(l) 2.57", "H3–F(l) 2.73"], "structure_Å": "Si1 0.00 0.00 1.50; H2 -0.74 1.28 1.57; H3 -0.88 -1.19 1.46; H4 1.02 0.07 0.30; Cl5 1.30 -0.13 3.06; Ru(s) 0.57 -0.05 -1.43; F(l) 3.20 0.11 0.41; F(l) -2.62 2.81 0.72; F(l) -3.18 -2.48 0.74"}, "notes": ["SiH3Cl* is bound differently on the clean face (Si to 2 Ru; H to 1 Ru (×2)), so the two faces' values are of unlike states."], "doubts": ["Some of these results are doubtful; see the notes after them."], "notes_on_the_results": {"doubts": ["SiH3Cl*, with the layer, moves an atom of the slab by about 2.23 Å, so it doesn't simply lie on the face as that was cut.", "In rev-vdW-DF2 3 of 5 starts of SiH3Cl* didn't stay as they were. The lowest of those moved an atom of the surface by 2.3 Å, 0.19 eV below the given state, which may be short-lived.", "On PET-MAD 30 of 112 starts of SiH3Cl* broke up, so it may split where it reaches the slab, as most of those starts put it in a ready hole in the layer. Its state is only the lowest that stayed whole.", "In rev-vdW-DF2 1 of 2 starts of SiH3Cl* on the clean face didn't stay as they were. The lowest of those became SiH2Cl* + H*, 0.56 eV above the given state, which may be short-lived.", "On PET-MAD 25 of 40 starts of SiH3Cl* on the clean face broke up, so it may split as it lands. Its state is only the lowest that stayed whole."]}, "run_times": ["a search for a fragment's layers with the learned potential PET-MAD (84 atoms): 1,757 s on 16 vCPUs (AMD EPYC).", "anneals by molecular dynamics, and relaxations with a learned potential, and not DFT (76 atoms): 115 s on one shared H100.", "relaxations with a learned potential, and not DFT, 2 runs (76 to 81 atoms): 1 to 3 s each on one shared H100.", "rev-vdW-DF2 relaxation of a slab in our DFT code, 10 runs (76 to 81 atoms): 47 to 642 s each on 16 vCPUs (AMD EPYC, Intel Xeon).", "rev-vdW-DF2 single point on a slab in our DFT code, with a search for lower electronic states, 7 runs (76 to 81 atoms): 16 to 651 s each on 16 vCPUs (AMD EPYC, Intel Xeon).", "a search for a fragment's poses with the learned potential PET-MAD (69 atoms): 256 s on 16 vCPUs (AMD EPYC).", "a search for a fragment's poses among spectators with the learned potential PET-MAD (81 atoms): 1,368 s on 16 vCPUs (Intel Xeon).", "r²SCAN+rVV10 single point on a slab in our DFT code, with a search for lower electronic states, 4 runs (76 to 81 atoms): 93 to 181 s each on 16 vCPUs (AMD EPYC, Intel Xeon).", "optB88-vdW single point on a slab in our DFT code, with a search for lower electronic states, 4 runs (76 to 81 atoms): 41 to 66 s each on 16 vCPUs (AMD EPYC, Intel Xeon).", "RPBE single point on a slab in our DFT code, with a search for lower electronic states, 4 runs (76 to 81 atoms): 21 to 80 s each on 16 vCPUs (AMD EPYC, Intel Xeon).", "rev-vdW-DF2 force constants of an adsorbate by finite differences in our DFT code (81 atoms): 288 s on 16 vCPUs (AMD EPYC).", "rev-vdW-DF2 relaxation with a molecule's height held in our DFT code, with the learned potential PET-MAD choosing the steps (81 atoms): 299 s on 16 vCPUs (Intel Xeon)."]}